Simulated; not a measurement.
{"formula": "TeO2", "space_group": "P4_12_12", "property": "the electronic and static permittivities, Born charges and optical vibrations at Γ", "method": {"name": "the dielectric response, starting from the crystal as relaxed in r²SCAN+D3", "program": "our DFT code", "run_in": "r²SCAN+D3", "as_run": ["Our DFT code calculated the response to a field and the vibrations at Γ by perturbation theory in r²SCAN+D3, for the relaxed crystal."], "by_quantity": ["birefringence: r²SCAN+D3, of the electrons alone, at long wavelengths; in size", "refractive index: r²SCAN+D3, of the electrons alone, at long wavelengths"], "in_general": "Perturbation theory gives the electronic permittivity and, except in most magnets, the Born charges. Where it can't take the ground state's functional, another stands in. Harmonic vibrations give the ions' part. Against measurements, r²SCAN's electronic permittivity was typically 5% off (HSE06's 2%), at worst 31% high or 66% low, and the top frequency 3%. Across 120 crystals, r²SCAN's static permittivity was typically 4% off below 20, and 21% above. Our DFT code gives the electrons' response and force constants. A repeat uses VASP. Our own scripts take slopes where runs give only forces or Berry phases, impose symmetry and sum rules, find the modes, and apply Gonze and Lee's formulas."}, "notes": ["Our DFT code calculated the response to a field and the vibrations at Γ by perturbation theory in r²SCAN+D3, for the relaxed crystal."], "values": {"electronic_permittivity": 5.13, "static_permittivity": 21.6, "refractive_index": 2.264, "birefringence": 0.147, "lowest_optical_vibration_at_Γ_in_cm⁻¹": 59, "highest_vibration_at_Γ_without_the_longitudinal_shift_in_cm⁻¹": 779, "highest_vibration_at_Γ_with_the_longitudinal_shift_in_cm⁻¹": 802}, "structure": {"cell": {"a": 4.802, "c": 7.639}, "sites": [["Te", "4a", 0.0255, 0.0255, 0], ["O", "8b", 0.1379, 0.2594, 0.1855]], "relaxed_in": "r²SCAN+D3", "starting_structure": "a measured one from the Crystallography Open Database"}, "notes_on_the_results": {"notes": ["Electronic permittivity ε∞, with the ions held: 4.90 in the plane of a and b and 5.57 along c, with a mean of 5.13. Well below the gap and above the vibrations, the mean gives a refractive index of 2.264, and the birefringence is 0.147, with the higher index for a field along c.", "Born charges in e, as means over directions: Te +4.92 (principal values +3.13, +4.90 and +6.74), O −2.46 (principal values −4.45, −1.78 and −1.15).", "Static permittivity, with the ions free and the cell held: 20.4 in the plane of a and b and 23.9 along c, with a mean of 21.6. Of the 16.4 that the ions add to the mean, 4.41 comes from the vibration at 176 cm⁻¹ (kinetic energy 63% Te and 37% O), 3.36 from that at 83 cm⁻¹ (78% Te and 22% O) and 2.59 from that at 298 cm⁻¹ (85% O and 15% Te). The polar vibrations' mean frequency, weighted by what each adds and taken over inverse squares, is 146 cm⁻¹.", "Optical vibrations at Γ, without the longitudinal shift, run from 59 to 779 cm⁻¹, and number 33. The lowest one's kinetic energy is 50% Te and 50% O, and the highest one's 95% O. With the field that a long polar wave brings, the highest frequency in any direction is 802 cm⁻¹."]}, "run_times": {"this_calculation": ["Our DFT code, r²SCAN+D3 DFPT Γ-point phonons, permittivity and Born charges with their ground state (12 atoms, 75 k-points, 144-point k-mesh for the field's response in a reduced basis): 77 s on 16 vCPUs (AMD EPYC)."]}}